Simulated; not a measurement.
{"formula": "CoPS", "space_group": "Pbca", "property": "Seebeck coefficient against doping and temperature", "of": {"carriers": "electrons"}, "method": {"name": "Boltzmann equation at a constant relaxation time, on HSE06's bands with spin–orbit coupling, as our own script fitted them to its levels and r²SCAN's", "program": "The DFT code and BoltzTraP2 26.3.1", "known_error": "In our only tests with gaps over 1 eV in r²SCAN, on three oxides and TiCoSb, whose gaps reach 2.2 eV, it fell short of all 14 measured coefficients, typically by a third. Our checks add no k-points between the lines that a note describes, so a value can occasionally be off by several times what they show, above all where many bands cross near an edge, as in a supercell."}, "notes": ["Each mass is that of one parabolic band with as many electrons and the same conductivity or Seebeck coefficient.", "The values without an axis are for grains of all orientations side by side.", "While one sign of carrier conducts, the coefficient depends on how the relaxation time changes with energy, and not on its length. The second set of values has scattering in proportion to the density of states, which in doped crystals missed measurements by more, nearly always falling short, and sometimes had the wrong sign.", "Doping only moves the Fermi level in the static crystal's bands, which is crude at 10²¹ per cm³. Phonon drag and polarons are left out, and whether the crystal can be so doped or so heated isn't calculated.", "The remaining notes are on the crystal's structure and ground state.", "The gap in r²SCAN is typically 20 to 30% too narrow, by our tests."], "caution": "Some of these results are doubtful; see the notes after them.", "structure": {"cell": {"a": 5.404, "b": 5.462, "c": 10.826}, "sites": [["Co", "8c", 0.0051, 0.1845, 0.1256], ["P", "8c", 0.1204, 0.6862, 0.5684], ["S", "8c", 0.1156, 0.0767, 0.3233]], "relaxed_in": "r²SCAN", "starting_structure": "a guess, made by putting other elements into another crystal's structure, and relaxing or resizing it with learned potentials"}, "values": {"net_doping_per_cm3": [1e+18, 1e+19, 1e+20, 1e+21], "seebeck_coefficient_microvolt_per_K": {"300 K": [-562, -364, -179, -110], "600 K": [-708, -510, -321, -177], "900 K": [-790, -591, -396, -216]}, "seebeck_coefficient_with_scattering_by_density_of_states_microvolt_per_K": {"300 K": [-519, -321, -130, -2], "600 K": [-602, -404, -210, -60], "900 K": [-672, -473, -278, -110]}, "seebeck_coefficient_by_axis_microvolt_per_K": {"a": {"300 K": [-592, -394, -202, -121], "600 K": [-736, -538, -346, -194], "900 K": [-813, -615, -419, -234]}, "b": {"300 K": [-546, -348, -160, -83], "600 K": [-668, -471, -282, -145], "900 K": [-754, -556, -362, -192]}, "c": {"300 K": [null, null, null, null], "600 K": [-752, -555, -363, -197], "900 K": [-814, -616, -419, -227]}}, "conductivity_over_relaxation_time_1e18_per_ohm_m_s": {"300 K": [0.021, 0.21, 2.0, 18], "600 K": [0.019, 0.19, 1.9, 18], "900 K": [0.017, 0.17, 1.7, 17]}, "conductivity_over_relaxation_time_by_axis_1e18_per_ohm_m_s": {"a": {"300 K": [0.01, 0.1, 1.1, 12], "600 K": [0.012, 0.12, 1.2, 13], "900 K": [0.012, 0.12, 1.2, 13]}, "b": {"300 K": [0.038, 0.38, 3.5, 23], "600 K": [0.028, 0.28, 2.7, 21], "900 K": [0.021, 0.21, 2.1, 18]}, "c": {"300 K": [null, null, null, null], "600 K": [0.017, 0.17, 1.8, 21], "900 K": [0.018, 0.18, 1.9, 19]}}, "undoped_seebeck_coefficient_microvolt_per_K": {"900 K": 526}, "undoped_seebeck_coefficient_with_scattering_by_density_of_states_microvolt_per_K": {"900 K": 856}, "undoped_seebeck_coefficient_by_axis_microvolt_per_K": {"a": {"900 K": 427}, "b": {"900 K": 630}, "c": {"900 K": 440}}, "undoped_conductivity_over_relaxation_time_1e18_per_ohm_m_s": {"900 K": 0.00011}, "undoped_conductivity_over_relaxation_time_by_axis_1e18_per_ohm_m_s": {"a": {"900 K": 7e-05}, "b": {"900 K": 0.00016}, "c": {"900 K": 0.00011}}, "undoped_carriers_of_each_sign_per_cm3": {"900 K": 1700000000000000.0}, "fermi_level_above_the_conduction_band_bottom_eV": {"300 K": [-0.11, -0.05, 0.03, 0.16], "600 K": [-0.28, -0.16, -0.03, 0.13], "900 K": [-0.48, -0.3, -0.12, 0.08]}, "conductivity_mass_in_electron_masses": {"300 K": [1.4, 1.4, 1.4, 1.5], "600 K": [1.5, 1.5, 1.5, 1.6], "900 K": [1.6, 1.6, 1.6, 1.7]}, "seebeck_mass_in_electron_masses": {"300 K": [1.7, 1.7, 1.7, 4.1], "600 K": [2.6, 2.6, 2.8, 3.9], "900 K": [3.3, 3.3, 3.4, 3.7]}, "highest_power_factor_over_relaxation_time_1e10_W_per_m_K2_s": {"300 K": 22, "600 K": 56, "900 K": 77}, "doping_at_that_power_factor_per_cm3": {"300 K": 1e+21, "600 K": 1e+21, "900 K": 1e+21}, "seebeck_coefficient_at_that_power_factor_microvolt_per_K": {"300 K": -110, "600 K": -177, "900 K": -216}, "gap_of_these_bands_eV": 1.88}, "ground_state": {"method": "r²SCAN", "program": "dft", "energy_above_hull_meV_per_atom": 0, "magnetic_order": "none"}, "notes_on_the_results": {"notes": ["The bands are r²SCAN's, corrected by a fit to HSE06's own levels at 50 k-points. Near the edges the fit misses a point that is left out of it by about 18 meV, on average.", "The bands have a gap of 1.88 eV, against a gap of 1.22 eV in r²SCAN with spin–orbit coupling.", "Within 0.3 eV of their bottom, the conduction bands have minima at Γ (one valley), at a point near k = (0.47, 0.08, 0) (one valley, 0.15 eV higher), at Γ (one valley, 0.16 eV higher), at a point near k = (0.43, 0.39, 0) (4 valleys, 0.18 eV higher) and further off at other points. Here k is in the reciprocal axes of the conventional cell. Valleys with a barrier of under 15 meV between them count as one. Where two bands cross, the interpolation can make the crossing look like a valley.", "The sums count the calculated bands' states within 1.2 eV of the band edges, with BoltzTraP2's limit on the Fermi function's argument (fd._FD_XMAX) set to 60. For the second set, our script finds the mean squared velocity at each energy in bins of 0.005 meV, on up to eight randomly shifted k-meshes.", "BoltzTraP2 interpolated the bands from 881 k-points that symmetry leaves distinct, and misses further points near the edges by about 2 meV. The crystal's lattice planes lie up to 10.8 Å apart, so each k-point near a band edge was put on a line of 12 across the zone, at right angles to those planes. As a check, the sums were repeated with lines of half as many, and with a Fourier series that is smoother from one line to the next, each time with other random shifts. That changes the given tables of Seebeck coefficients and conductivities by 5% or less, with a coefficient's size taken as at least 86 μV/K and at most 500. Any that it changes by over 5%, or doesn't give, is null, as is an axis's coefficient wherever its conductivity is. So is any mass or power factor that rests on one, or itself changes by over 10%, or whose best doping isn't settled.", "The undoped values hang on the gap, and the coefficient above all on the assumption that electrons and holes have the same relaxation time. At 900 K they hold only for a perfect crystal, since a real one's defects can outnumber so few carriers. At 300 and 600 K so few carriers cross the gap that they aren't given.", "The highest power factor is sought among the dopings of 10¹⁷ to 10²¹ per cm³ that give the coefficient the carriers' own sign, and leave the Fermi level within 0.5 eV of the gap. At 300, 600 and 900 K it is still rising at one of those limits."]}, "run_times": {"this_property": ["r²SCAN+SOC single point with band energies, 12 runs (24 atoms, 36 k-points): from 21 s (bands at 4 k-points) to 1.7 min (bands at 58 k-points) on 16 vCPUs, summing to 13 min.", "Gaussian-process model of a hybrid's correction to the bands, 4 runs: 2 to 7 s each on 4 vCPUs (AMD EPYC), summing to 15 s.", "HSE06+SOC single point with band energies, 7 runs (24 atoms, 18 k-points, bands at 6 k-points, light settings): 2.1 to 3.1 min each on 32 vCPUs (Intel Xeon), summing to 19 min.", "r²SCAN+SOC single point with band energies, 7 runs (24 atoms, 36 k-points): from 48 s to 2.5 min (both of those: bands at 66 k-points) on 16 vCPUs (Intel Xeon), summing to 13 min.", "BoltzTraP2, band interpolation and Boltzmann transport, 3 runs (24 atoms, 18 bands): from 40 s (881 irreducible k-points) to 83 s (743 irreducible k-points) on 4 vCPUs (AMD EPYC), summing to 3.0 min.", "BoltzTraP2, band interpolation and search for valleys (24 atoms, 18 bands, 426 irreducible k-points): 28 s on 4 vCPUs (AMD EPYC).", "Together these used 17 vCPU-hours."]}}